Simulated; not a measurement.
{"formula": "MgGaAlO4", "space_group": "P4_122", "property": "lattice thermal conductivity", "of": {"temperature_K": 300}, "method": {"name": "the phonons' Boltzmann equation with three-phonon, four-phonon and isotope scattering, and wave-like tunnelling between branches, on forces from r²SCAN", "program": "The DFT code, phono3py 4.13 and FourPhonon 1.3, with our own scripts for the force constants", "known_error": "In our test of r²SCAN near 300 K on 44 crystals that are bonded in three dimensions, it lay typically 13% above single crystals' measured values and 50% above polycrystals', and one in ten was off by a factor of 2."}, "notes": ["The conductivity is a mean over directions, for the perfect lattice as it is at 0 K, whether or not that survives to this temperature.", "The force constants were fitted to the forces in 50 randomly displaced supercells, with Born charges found by perturbation theory with r²SCAN.", "The strongest bonds set the cubic forces' share, which says little of a loosely held atom.", "The carriers' medians are weighted by the heat that each mode carries, and that of the free path needn't be the product of the other two. These medians follow whichever modes still carry the heat, so more scattering can raise them.", "Branches are counted from the lowest at each wavevector.", "The phonons' mesh has 245 wavevectors, and a listed mode's share of the heat is that of all its equivalent wavevectors together. The modes nearest Γ also stand for the longer waves that the mesh misses, so their shares, and those of the lowest frequencies, depend on the mesh.", "Tunnelling between branches is in the conductivity, and is left out of the shares of the heat and of the medians.", "The crystal is taken as perfectly ordered, and any mixing of its elements on one kind of site, as in a solid solution, would usually lower the conductivity, and greatly if their masses differ widely.", "An element's sites are numbered in the order in which the structure lists them.", "Wavevectors q are in the reciprocal axes of the conventional cell.", "The remaining notes are on the crystal's structure and ground state.", "The gap in r²SCAN is typically 20 to 30% too narrow, by our tests."], "caution": "The crystal's structure or ground state is in some doubt; see the notes after the results.", "values": {"conductivity_W_per_m_K": 27, "conductivity_by_axis_W_per_m_K": {"a": 27, "b": 27, "c": 29}, "isotopically_pure_conductivity_W_per_m_K": 28, "conductivity_in_100_nm_grains_W_per_m_K": 10, "conductivity_by_axis_within_one_100_nm_grain_W_per_m_K": {"a": 9.6, "b": 9.6, "c": 11}, "frequency_below_which_heat_is_carried_in_100_nm_grains_cm-1": {"50%": 122, "90%": 307}, "percent_of_heat_by_the_lowest_three_branches_in_100_nm_grains": 72, "lattice_thermal_diffusivity_mm2_per_s": 9.2, "isochoric_heat_capacity_MJ_per_m3_K": 2.97, "heat_carriers": {"median_free_path_nm": 230, "median_speed_km_per_s": 5.2, "median_lifetime_ps": 35, "percent_of_heat_capacity_that_carries_half_the_heat": 0.3}, "frequency_below_which_heat_is_carried_cm-1": {"50%": 78, "90%": 149}, "percent_of_heat_by_frequency_cm-1": {"0 to 50": 22, "50 to 75": 24, "75 to 100": 17, "100 to 125": 19, "125 to 150": 8, "150 to 175": 3, "175 to 200": 1, "200 to 225": 1, "225 to 250": 1, "over 250": 5}, "percent_of_heat_by_branch": {"1": 23, "2": 43, "3": 23, "4": 2, "5": 1, "6": 0, "7 to 84": 7}, "modes_that_carry_the_most_heat": [{"branch": 2, "at": "q = (1/7, 0, 0)", "equivalent_wavevectors": 4, "frequency_cm-1": 46, "speed_km_per_s": 5.5, "lifetime_ps": 200, "percent_of_heat": 10.6}, {"branch": 3, "at": "q = (1/7, 0, 0)", "equivalent_wavevectors": 4, "frequency_cm-1": 74, "speed_km_per_s": 8.7, "lifetime_ps": 53, "percent_of_heat": 6.8}, {"branch": 3, "at": "q = (1/7, 0, 1/5)", "equivalent_wavevectors": 8, "frequency_cm-1": 106, "speed_km_per_s": 8.6, "lifetime_ps": 32, "percent_of_heat": 6.8}, {"branch": 2, "at": "q = (0, 0, 1/5)", "equivalent_wavevectors": 2, "frequency_cm-1": 47, "speed_km_per_s": 5.4, "lifetime_ps": 210, "percent_of_heat": 5.1}, {"branch": 1, "at": "q = (0, 0, 1/5)", "equivalent_wavevectors": 2, "frequency_cm-1": 44, "speed_km_per_s": 5.5, "lifetime_ps": 180, "percent_of_heat": 4.7}, {"branch": 2, "at": "q = (1/7, 1/7, 0)", "equivalent_wavevectors": 4, "frequency_cm-1": 65, "speed_km_per_s": 5.2, "lifetime_ps": 110, "percent_of_heat": 4.5}, {"branch": 2, "at": "q = (1/7, 1/7, 1/5)", "equivalent_wavevectors": 8, "frequency_cm-1": 78, "speed_km_per_s": 5.3, "lifetime_ps": 60, "percent_of_heat": 4.3}, {"branch": 1, "at": "q = (1/7, 1/7, 0)", "equivalent_wavevectors": 4, "frequency_cm-1": 64, "speed_km_per_s": 5.3, "lifetime_ps": 97, "percent_of_heat": 3.9}], "heat_capacity_weighted_anharmonic_linewidth_percent_of_frequency": 0.86, "cubic_forces_at_classical_thermal_displacements_percent_of_harmonic": 14, "four_phonon_percent_of_heat_carrying_phonons_scattering": 2, "tunnelling_percent_of_conductivity": 3}, "structure": {"cell": {"a": 5.774, "c": 8.158}, "sites": [["Mg", "4a", 0, 0.2442, 0], ["Ga", "4b", 0.5, 0.2418, 0], ["Al", "4c", 0.2535, 0.2535, 0.375], ["O", "8d", 0.0036, 0.2579, 0.7477], ["O", "8d", 0.2579, 0.4927, 0.9932]], "relaxed_in": "r²SCAN", "starting_structure": "a calculated one from the Open Quantum Materials Database"}, "ground_state": {"method": "r²SCAN", "program": "dft", "energy_above_hull_meV_per_atom": 55, "magnetic_order": "none"}, "notes_on_the_results": {"notes": ["The conductivity would be 2% higher without four-phonon scattering, and unchanged in the relaxation-time approximation.", "Our own correction for the longest sound waves, which phono3py's mesh samples poorly, gives 22% of the conductivity.", "The grains' walls are taken to scatter every phonon. The conductivity in grains includes 0.69 W/(m K) of tunnelling, which was calculated again with the walls' scattering added to the modes' widths. The values by axis within one grain include tunnelling.", "By the fitted force constants, the lowest optical mode at Γ is 156 cm⁻¹, moving the atoms mostly perpendicular to c, with 82% of its kinetic energy on Ga; and the lowest mode of the waves that double the cell, at Z, is 107 cm⁻¹, moving the atoms mostly perpendicular to c, with 48% of its kinetic energy on Ga, 29% on O (15% on O1 and 14% on O2), 13% on Al and 11% on Mg. A mode can be low because its atoms are heavy, so these shares needn't show which atom is held most loosely.", "A separate calculation of its harmonic spectrum, by frozen waves, found no imaginary mode at its own wavevectors.", "The remaining notes are on the crystal's structure and ground state.", "The crystal lies 55 meV per atom above another structure of this formula, one from OQMD in space group P4_122 too but with its atoms arranged differently."]}, "run_times": {"this_property": ["Drawing of randomly displaced supercells: 3 s on 4 vCPUs (Intel Xeon).", "r²SCAN single point, 54 runs: from 6 s (84 atoms, 6 k-points) to 54 s (140 atoms, 6 k-points) on 16 vCPUs, summing to 14 min.", "r²SCAN DFPT permittivity and Born charges with their ground state (28 atoms, 36 k-points, further k-points of its own for the field's response): 13 s on 16 vCPUs (Intel Xeon).", "phono3py and FourPhonon, phonon Boltzmann transport with three-phonon scattering and randomly sampled four-phonon processes, after a fit of force constants to given forces (28 atoms, 245 three-phonon q-points): 6.2 min on 16 vCPUs (AMD EPYC).", "Together these used 5.5 vCPU-hours."]}}